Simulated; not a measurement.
{"subject": "HfS₂ with Cl on 1.04% of the S sites (3.1×10²⁰ cm⁻³)", "series": ["Dopants on 1.04% of the S sites of HfS₂ (3.1×10²⁰ cm⁻³)", "Cl on S in HfS₂"], "host": {"name": "HfS₂", "space_group": "P-3m1", "conventional_vectors_ang": {"a": [1.815, -3.144, 0.0], "b": [1.815, 3.144, 0.0], "c": [0.0, 0.0, 5.88]}, "about": "Its lattice was relaxed beforehand in our DFT code, with r²SCAN+rVV10. It's the bulk layered crystal, and not a monolayer. Where the cell has several layers, only one holds a dopant.", "conduction_edge_at": "L", "valence_edge_at": "a point 0.17 Å⁻¹ from Γ"}, "cell": {"about": "One neutral dopant in a periodic cell with the undoped lattice, so the dopants form an ordered array, all of them substitutional, with no pairs, clusters or compensating defects. It doesn't show whether so much can be dissolved, or how much of it would be active in a real sample. In particular, one neutral dopant can't form a negative DX centre by taking another's electron.", "formula": "Hf48S95Cl", "nearest_dopants_apart_ang": 14.5, "vectors_ang": [[7.261, 12.576, 0.0], [-7.261, 12.576, 0.0], [0.0, 0.0, 17.64]]}, "structure": {"method": "r²SCAN+rVV10 in VASP 6.6.1 (our patched build), on a k-mesh of 3×3×3, through Γ, with our own optimiser. PBEsol first relaxed 6 starts with no symmetry in a cell of 72 atoms: the dopant on its site, with its neighbours moved out or in, with a bond broken in either of two ways, and shaken. r²SCAN+rVV10 then relaxed the lowest few there, each with the symmetry that it nearly had, and the best once more with no symmetry and a bond stretched. The lowest, and up to three others that might be lower at this concentration, were then relaxed in this cell. A form with less symmetry is taken only if it's lower by about 0.03 eV. In r²SCAN+rVV10, a dopant whose valence differs from the replaced atom's began with a moment, and unless one is given lost it, or was lower without it. A hybrid's own relaxation, which wasn't run, might trap a carrier that this leaves free.", "site": "S site, beside 3 Hf", "point_group": "3m", "keeps_the_site's_symmetry": true, "dopant's_move_ang": 0.0, "bonds_ang": ["Hf 2.690", "Hf 2.690", "Hf 2.690"], "the_replaced_atom's_bonds_ang": ["Hf 2.539", "Hf 2.539", "Hf 2.539"], "atoms_near_the_dopant_ang": ["Cl 0.000 0.000 0.000", "Hf 0.000 -2.214 -1.528", "Hf -1.917 1.107 -1.528", "Hf 1.917 1.107 -1.528", "S 0.000 2.073 -2.866", "S 1.795 -1.037 -2.866", "S -1.795 -1.037 -2.866", "S -1.815 3.117 -0.016", "S 1.792 -3.130 -0.016", "S 1.815 3.117 -0.016", "S 3.607 0.013 -0.016", "S -1.792 -3.130 -0.016", "S -3.607 0.013 -0.016", "S 0.000 2.095 3.013", "S 1.814 -1.047 3.013", "S -1.814 -1.047 3.013"]}, "lattice_strain": {"method": "r²SCAN+rVV10 in VASP 6.6.1 (our patched build): the doped cell's stress, less the undoped cell's and corrected for the plane waves' cutoff and the forces left on its atoms, over the host's stiffness. This is the strain that would free the cell, to first order, averaged over the dopant's orientations. It includes the free carriers' own effect. The bands below are at the undoped lattice, and the gap's further change is the undoped host's under this strain, in r²SCAN+rVV10.", "known_error": "Against measured lattices, for 17 dopants in Si, Ge, diamond, GaAs, GaSb and two oxides, the median error in the strain over the dopants' density was 0.25 Å³, or 9%, with every sign right, which passed our check. In those oxides, Nb's in SrTiO₃ was 1% too large, and Sn's in In₂O₃ 37% too small. It has no layered host.", "mean_linear_strain_percent": -0.014, "by_axis_percent": {"across c": -0.064, "along c": 0.087}, "linear_strain_over_the_dopants'_density_ang3": -0.45, "gap's_further_change_eV": 0.0}, "bands": {"method": "Each method is a self-consistent run in VASP 6.6.1 (our patched build) on the structure above, with a Gaussian smearing of 0.08 eV and no spin–orbit coupling. Our own script unfolds its orbitals by projecting them on the host's Bloch states. A doped cell's band edge is where most of the weight of the host's edge state has gone, so the dopant's own states may lie in the gap beyond it. Where the dopant splits degenerate states, an edge or valley is the mean of those that fold onto one k-point of the cell. Changes are from the same cell with no dopant, and an edge's own shift is against the mean potential at the cores of the host's atoms beyond the dopant's neighbours. A share on an atom is that of the weight within all the atoms' spheres. Carriers count as free where over half of their orbital (or 35%, if that gives a whole number of them) lies on the host's few states nearest the edge, or nearly all on its nearest dozen, and the edge itself holds some. Two filled orbitals that share one such state evenly count as one. The plane waves reach 330 eV, with the PAW files Cl_GW, Hf_pv and S_GW. The undoped host's Fermi surface for that many carriers comes from fine k-meshes of its primitive cell, in the same method, at 0 K, and gives the rigid bands' values. The unfolded band's shift and slope at 4 pairs of k-points then give the values with the dopant, and those with the same carriers in a uniform background in its place. Those points lie away from the array's Bragg planes, on HSE06's surface for the nearest of 0.5, 1, 2 or 3 carriers in the cell. An ordered array also slows an orbital just by mixing in the host's states that it folds nearby, as a random alloy wouldn't. So the slope is divided by that which the same mixture of up to 14 of the nearest would have in the rigid bands. The Fermi level and the edges keep the array's repulsion between those states, except among nearly level ones, whose mean is taken. The optical mass is ne²/ε₀ωp², with ωp unscreened, so a measured plasma edge lies lower by about √ε∞. It has no enhancement by phonons. None of these functionals has the carriers' dynamical screening, which narrows a real doped crystal's gap, and only the hybrid has part of their exchange.", "known_error": "The masses missed our check against measured plasma energies: for 10 pairs of host and dopant, HSE06's median error was 32%, and the meta-GGAs' 19 to 34%. In HSE06, Mo in In₂O₃ got no mass, and counts as a miss. P in Ge was within 1%, Sn in In₂O₃ about 10% too light, C in GaAs 45% too heavy, and Nb in SrTiO₃ 65% too light. Two labs' masses for Al in ZnO themselves differ by a factor of 1.8. The rise of the absorption edge, or of the Fermi level over the valence edge, missed our check: for 10 donors in oxides and GaN, HSE06's was always above the measured one, by a median of 0.24 eV, or 82%, and the meta-GGAs' by 0.23 to 0.29 eV. It had the right order in 39 of the 41 pairs of one lab's samples that differ by over 0.05 eV. The gap's narrowing by carriers missed our check: for Si in β-Ga₂O₃ and Zn in GaAs, HSE06 gave only about 12% of that inferred from measurements, and the meta-GGAs about 5%. In our tests on F in ZnO and Al in Si, a cutoff of 620 eV with finer grids moved the meta-GGAs' change of gap, Fermi level and mass by at most 1%. For Al in 54 atoms of Si, a finer k-mesh moved HSE06's by 3%, 1% and under 1%. The array's shape matters. For 147 dopants in two shapes of cell, scaled to one concentration, r²SCAN's change of gap differed by a median of 0.012 eV (28% of it), and for one in ten by over 0.04 eV, or more than its own size. Between two shapes of cell, for 120 donors and acceptors in r²SCAN, the dopant's effect on the Fermi level differed by a median of 0.006 eV (2% of its depth), and for one in ten by over 0.04 eV (9%). Its effect on the mass differed by under 4% of the mass for nine in ten.", "r²SCAN, a meta-GGA": {"k_mesh": "3×3×3, through Γ", "spin": "It was run without spin.", "outcome": "Each dopant gives 1 free electron to the host's conduction band, or 3.1×10²⁰ cm⁻³.", "undoped_gap_eV": 1.388, "gap_change_eV": 0.001, "conduction_edge": {"shift_eV": -0.028, "weight_kept_percent": 82, "on_the_dopant_percent": 0.2, "split_between": [{"shift_eV": -0.028, "weight_percent": 82}, {"shift_eV": 0.097, "weight_percent": 17}]}, "valence_edge": {"shift_eV": -0.029, "weight_kept_percent": 98, "on_the_dopant_percent": 0.2}, "free_electrons": {"with_the_dopant": {"optical_mass_in_electron_masses": 0.689, "unscreened_plasma_energy_eV": 0.788}, "undoped_in_a_uniform_background": {"gap_change_eV": 0.006, "fermi_level_above_the_conduction_edge_eV": 0.075, "optical_mass_in_electron_masses": 0.666, "unscreened_plasma_energy_eV": 0.802}, "undoped_with_rigid_bands": {"fermi_level_above_the_conduction_edge_eV": 0.075, "optical_mass_in_electron_masses": 0.666, "optical_mass_by_axis": {"across c": 0.484, "along c": 2.71}, "unscreened_plasma_energy_eV": 0.802, "states_at_the_fermi_level_per_eV_cm3": 6.8e+21}, "rigid_bands'_change_with_spin_orbit_coupling": {"fermi_level's_depth_eV": 0.0, "optical_mass_percent": 0}}, "band_at_the_fermi_surface": {"slope_over_the_undoped_band's": 0.97, "at_each_pair_of_k_points": [0.99, 0.97, 0.96, 0.96], "with_only_the_seven_nearest_put_down_to_the_array": 0.97, "with_the_array's_own_slowing": 0.97, "weight_kept_percent": 79, "on_the_dopant_percent": 0.2, "on_the_replaced_atom_when_undoped_percent": 0.2}, "notes": ["It's given no Fermi level with the dopant, since in such layered cells the sampled k-points often disagree with the cell's own k-mesh. Its mass rests on the same points, and so is uncertain."]}, "TASK, a meta-GGA made for band gaps": {"k_mesh": "3×3×3, through Γ", "spin": "It was run without spin.", "outcome": "Each dopant gives 1 free electron to the host's conduction band, or 3.1×10²⁰ cm⁻³.", "undoped_gap_eV": 1.941, "gap_change_eV": -0.007, "conduction_edge": {"shift_eV": -0.036, "weight_kept_percent": 80, "on_the_dopant_percent": 0.2, "split_between": [{"shift_eV": -0.036, "weight_percent": 80}, {"shift_eV": 0.095, "weight_percent": 19}]}, "valence_edge": {"shift_eV": -0.029, "weight_kept_percent": 98, "on_the_dopant_percent": 0.2}, "free_electrons": {"with_the_dopant": {"optical_mass_in_electron_masses": 0.705, "unscreened_plasma_energy_eV": 0.779}, "undoped_in_a_uniform_background": {"gap_change_eV": 0.001, "fermi_level_above_the_conduction_edge_eV": 0.074, "optical_mass_in_electron_masses": 0.677, "unscreened_plasma_energy_eV": 0.795}, "undoped_with_rigid_bands": {"fermi_level_above_the_conduction_edge_eV": 0.074, "optical_mass_in_electron_masses": 0.678, "optical_mass_by_axis": {"across c": 0.491, "along c": 2.85}, "unscreened_plasma_energy_eV": 0.794, "states_at_the_fermi_level_per_eV_cm3": 6.8e+21}}, "band_at_the_fermi_surface": {"slope_over_the_undoped_band's": 0.96, "at_each_pair_of_k_points": [0.98, 0.96, 0.96, 0.96], "with_only_the_seven_nearest_put_down_to_the_array": 0.96, "with_the_array's_own_slowing": 0.97, "weight_kept_percent": 77, "on_the_dopant_percent": 0.3, "on_the_replaced_atom_when_undoped_percent": 0.2}, "notes": ["It's given no Fermi level with the dopant, since in such layered cells the sampled k-points often disagree with the cell's own k-mesh. Its mass rests on the same points, and so is uncertain."]}, "LAK, a meta-GGA made for gaps and bonding": {"k_mesh": "3×3×3, through Γ", "spin": "It was run without spin.", "outcome": "Each dopant gives 1 free electron to the host's conduction band, or 3.1×10²⁰ cm⁻³.", "undoped_gap_eV": 1.62, "gap_change_eV": 0.0, "conduction_edge": {"shift_eV": -0.029, "weight_kept_percent": 81, "on_the_dopant_percent": 0.2, "split_between": [{"shift_eV": -0.029, "weight_percent": 80}, {"shift_eV": 0.092, "weight_percent": 19}]}, "valence_edge": {"shift_eV": -0.029, "weight_kept_percent": 98, "on_the_dopant_percent": 0.2}, "free_electrons": {"with_the_dopant": {"optical_mass_in_electron_masses": 0.722, "unscreened_plasma_energy_eV": 0.77}, "undoped_in_a_uniform_background": {"gap_change_eV": 0.006, "fermi_level_above_the_conduction_edge_eV": 0.072, "optical_mass_in_electron_masses": 0.698, "unscreened_plasma_energy_eV": 0.783}, "undoped_with_rigid_bands": {"fermi_level_above_the_conduction_edge_eV": 0.072, "optical_mass_in_electron_masses": 0.698, "optical_mass_by_axis": {"across c": 0.506, "along c": 2.92}, "unscreened_plasma_energy_eV": 0.783, "states_at_the_fermi_level_per_eV_cm3": 7.1e+21}}, "band_at_the_fermi_surface": {"slope_over_the_undoped_band's": 0.97, "at_each_pair_of_k_points": [0.99, 0.97, 0.96, 0.96], "with_only_the_seven_nearest_put_down_to_the_array": 0.97, "with_the_array's_own_slowing": 0.97, "weight_kept_percent": 77, "on_the_dopant_percent": 0.2, "on_the_replaced_atom_when_undoped_percent": 0.2}, "notes": ["It's given no Fermi level with the dopant, since in such layered cells the sampled k-points often disagree with the cell's own k-mesh. Its mass rests on the same points, and so is uncertain."]}, "no_result": {"HSE06": "It wasn't run in this cell."}, "agreement": "The methods agree on the number of free carriers. At the undoped lattice the gap changes by no more than 0.01 eV in r²SCAN, TASK and LAK. Against the rigid bands', the optical mass changes by no more than 8% in r²SCAN, TASK and LAK."}, "run_times": ["PBEsol relaxation of a doped cell in VASP, 6 runs (72 atoms): 777 to 1,525 s each on 8 vCPUs (AMD EPYC).", "r²SCAN+rVV10 relaxation of a doped cell in VASP, 4 runs (72 to 144 atoms): 1,365 to 10,223 s each on 32 vCPUs (AMD EPYC, Intel Xeon).", "r²SCAN bands of the doped cell in VASP (144 atoms): 2,097 s on 32 vCPUs (AMD EPYC).", "r²SCAN bands of the undoped cell in VASP (144 atoms): 2,884 s on 32 vCPUs (Intel Xeon).", "r²SCAN bands of the undoped cell with carriers in a uniform background in VASP (144 atoms): 3,334 s on 32 vCPUs (AMD EPYC).", "TASK bands of the doped cell in VASP (144 atoms): 5,524 s on 32 vCPUs (AMD EPYC).", "TASK bands of the undoped cell in VASP (144 atoms): 3,398 s on 32 vCPUs (AMD EPYC).", "TASK bands of the undoped cell with carriers in a uniform background in VASP (144 atoms): 3,286 s on 32 vCPUs (AMD EPYC).", "LAK bands of the doped cell in VASP (144 atoms): 4,336 s on 32 vCPUs (AMD EPYC).", "LAK bands of the undoped cell in VASP (144 atoms): 3,778 s on 32 vCPUs (AMD EPYC).", "LAK bands of the undoped cell with carriers in a uniform background in VASP (144 atoms): 3,181 s on 32 vCPUs (Intel Xeon).", "r²SCAN+rVV10 stress of the doped cell in VASP (144 atoms): 3,575 s on 32 vCPUs (AMD EPYC).", "r²SCAN+rVV10 stress of the undoped cell in VASP (144 atoms): 5,462 s on 32 vCPUs (AMD EPYC)."]}